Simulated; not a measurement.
{"formula": "Na8PaO6", "space_group": "R-3", "property": "relaxed structure and formation energy", "method": {"name": "r²SCAN+rVV10", "program": "dft", "known_error": "On compounds of Pa to Cm in our tests, with or without rVV10, it missed over 50 measured formation enthalpies by 0.07 to 0.08 eV per atom and 147 volumes by 2.2% on average. Its competing phases and elements may have used any of our builds. Put on one zero, their energies agreed within 0.13 meV per atom in nine of ten, but about one magnetic run in fifty ended in another state."}, "notes": ["A learned potential took the relaxation's first steps, and DFT finished it. No distortion of lower symmetry was looked for, except any that an order of spins or orbitals brings, so the crystal may be unstable against one.", "The values with spin–orbit coupling rest on a further run, with no atom moved. All the others leave it out. With Pa to Cm we haven't tested the coupling's effect on the formation energy against measurement, and it can differ much between functionals and between programs.", "The hull is built from a list of measured and predicted phases of these elements, in the same method. Most of those were relaxed by a learned potential and then loosely by DFT, which in a few left the potential's cell as it was.", "In our tests the cohesive energies of Th to Cm missed by up to 1 eV per atom.", "The states at the Fermi level are averaged over about 0.1 eV.", "A label such as Na1 counts that element's sites, in the structure's order.", "The formation energy is relative to bcc Na, tetragonal Pa and O₂ molecules.", "Our list of phases has no other structure of this formula, so none was compared.", "Few compounds of Pa have been made, so a missing competing phase is likelier than usual.", "Protactinium has no stable isotope, so this crystal is radioactive."], "values": {"formation_energy_eV_per_atom": -2.005, "energy_above_hull_meV_per_atom": 50, "cohesive_energy_eV_per_atom": 4.21, "band_gap_eV": 0.0, "states_at_fermi_level_per_eV_per_atom": 0.09, "unenhanced_sommerfeld_coefficient_mJ_per_K2_per_mol_of_atoms": 0.22, "density_g_per_cm3": 3.08, "volume_Å3_per_atom": 18.37, "magnetic_order": "none", "formation_energy_with_spin_orbit_eV_per_atom": -2.013, "band_gap_with_spin_orbit_eV": 0.0, "states_at_fermi_level_with_spin_orbit_per_eV_per_atom": 0.09, "dimensions_of_bonding": 2, "is_polar": false, "nearest_neighbours_Å": {"Pa–O": 2.21, "Na–O": 2.27}, "neighbours": {"Na1": "6 O at 2.46 Å [NaO₆ octahedron, angles 80 to 95°]", "Na2": "3 O (2 at 2.27 and 1 at 2.28 Å) [NaO₃, with angles of 86 and 106°]", "Pa": "6 O at 2.21 Å [PaO₆ octahedron]", "O": "1 Pa at 2.21 Å and 5 Na (2 at 2.27, 1 at 2.28 and 2 at 2.46 Å)"}, "shortest_distances_of_other_pairs_Å": {"Na–Na": 3.04, "Na–Pa": 3.2}, "lowest_mixture_of_other_formulas": [{"formula": "Na5PaO5", "space_group": "C2/m", "share_of_atoms": 0.733, "formation_energy_eV_per_atom": -2.425, "structure_is_from": "Alexandria"}, {"formula": "Na2O", "space_group": "Fm-3m", "share_of_atoms": 0.2, "formation_energy_eV_per_atom": -1.383, "structure_is_from": "the Materials Project"}, {"formula": "Na", "share_of_atoms": 0.067}], "energy_above_that_mixture_meV_per_atom": 50}, "structure": {"cell": {"a": 5.959, "c": 26.89}, "sites": [["Na", "6c", 0, 0, 0.3333], ["Na", "18f", 0.0003, 0.3621, 0.0881], ["Pa", "3a", 0, 0, 0], ["O", "18f", 0.0002, 0.3002, 0.9517]], "relaxed_in": "r²SCAN+rVV10", "before_relaxation": {"source": "a calculated one from the Alexandria database", "space_group": "R-3", "cell": {"a": 6.065, "c": 25.75}, "sites": [["Na", "6c", 0, 0, 0.3332], ["Na", "18f", 0.0009, 0.3635, 0.0924], ["Pa", "3a", 0, 0, 0], ["O", "18f", 0.0006, 0.2974, 0.9493]]}}, "notes_on_the_results": {"notes": ["Through its 6 O, Na1 shares edges with 9 Na and 3 Pa, and corners with 6 Na (Na–O–Na 167°). Through its 3 O, Na2 shares edges with 2 Na and 1 Pa, and corners with 8 Na (Na–O–Na 93 to 167°) and 1 Pa. Through its 6 O, Pa shares edges with 12 Na, and corners with 6 Na.", "The strongest bonds, judged by their lengths, form layers, and the shortest contact between those is Na–Na at 4.64 Å.", "No moments survive from a start with parallel spins.", "Its Fermi level lies about 0.8 eV above a gap of about 0.6 eV, with 1 electron between them for every 15 atoms. r²SCAN puts the filled 5f levels of protactinium too high and the empty ones too low, which can close a gap. Such salts are usually insulators, so the real crystal may well have a gap."]}, "run_times": {"relaxation_and_ground_state": ["The learned potential PET-MAD, first guess at the structure, which DFT may not use (15 atoms): 13 s on 4 vCPUs (AMD EPYC).", "r²SCAN+rVV10 single point (15 atoms, 32 k-points, spin-polarised): 19 s on 4 vCPUs (Intel Xeon).", "r²SCAN+rVV10 single point, 2 runs (15 atoms, 196 k-points, light settings): 9 s and 21 s (spin-polarised) on 16 vCPUs (Intel Xeon).", "r²SCAN+rVV10 relaxation, 2 runs (15 atoms): 11 s (338 k-points, 2 steps) and 21 s (196 k-points, 7 steps) on 16 vCPUs (Intel Xeon).", "r²SCAN+rVV10 single point with band energies (15 atoms, 196 k-points, bands at 148 k-points): 12 s on 16 vCPUs (Intel Xeon).", "r²SCAN+rVV10 single point with density of states (15 atoms, 81 k-points, 648-point k-mesh for the density of states): 10 s on 16 vCPUs (Intel Xeon).", "r²SCAN+rVV10+SOC single point with density of states (15 atoms, 81 k-points, 648-point k-mesh for the density of states): 49 s on 16 vCPUs (Intel Xeon).", "Together these used 38 vCPU-minutes."]}}